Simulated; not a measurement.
{"formula": "Mn(H2PO2)2", "space_group": "R-3", "property": "band gap", "method": {"name": "HSE06, without phonons or spin–orbit coupling", "program": "dft"}, "notes": ["Whether the gap is direct is judged in the zone of the magnetic cell, which is twice as large as the crystal's primitive cell and folds its bands.", "Excitations within a partly filled d shell can absorb light far below this gap.", "The remaining notes are on the crystal's structure and ground state.", "r²SCAN can choose the wrong magnetic order, or give one to a crystal that really has none."], "values": {"band_gap_eV": 5.2, "gap_type": "indirect, but nearly direct", "least_direct_gap_eV": 5.21}, "structure": {"cell": {"a": 20.627, "c": 8.046}, "sites": [["Mn", "18f", 0.0273, 0.2947, 0.3104], ["H", "18f", 0.04, 0.5003, 0.3526], ["H", "18f", 0.0351, 0.2024, 0.8772], ["H", "18f", 0.0701, 0.8869, 0.613], ["H", "18f", 0.0883, 0.8483, 0.1239], ["P", "18f", 0.0228, 0.7866, 0.0605], ["P", "18f", 0.0772, 0.5498, 0.2196], ["O", "18f", 0.0147, 0.7157, 0.1393], ["O", "18f", 0.023, 0.79, 0.8737], ["O", "18f", 0.0412, 0.5982, 0.194], ["O", "18f", 0.0798, 0.5072, 0.0707]], "relaxed_in": "r²SCAN", "starting_structure": "a calculated one from the Materials Project"}, "ground_state": {"method": "r²SCAN", "program": "dft", "energy_above_hull_meV_per_atom": 43, "band_gap_eV": 3.75, "magnetic_order": "antiferromagnetic"}, "notes_on_the_results": {"on_the_method": {"known_error": "We have no test on such salts of divalent manganese, and in our tests on ten ionic halides without moments, to which it gave 4 to 6 eV, HSE06 was 1.1 to 2.6 eV narrower than the measured band gap."}}, "run_times": {"this_property": ["HSE06 single point with band energies (132 atoms, 4 k-points, bands at 3 k-points, spin-polarised): 4.0 min on 32 vCPUs (AMD EPYC)."]}}